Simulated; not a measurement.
{"formula": "Ba2IrPtIn4", "space_group": "Amm2", "property": "surface energy and work function", "of": {"face": "(0 0 1)", "terminations": ["Ba, with 2 In at 1.35 Å and Ir at 1.95 Å beneath it as cut", "Ba, with 2 In at 1.35 Å and Pt at 2.00 Å beneath it as cut"]}, "method": {"name": "r²SCAN on a slab", "program": "dft", "known_error": "In our r²SCAN tests, work functions were 0.2 eV too low on average and up to 0.7 (37 faces of 16 crystals), and five elements' mean surface energies within 21% of measurement; compounds' are untested."}, "notes": ["The surface stress is rough: in our test on one face of a metal, it went from 0.8 to 1.9 N/m with the mesh and the thickness.", "The cut breaks 21.9 Ba–In (3.73 to 3.75 Å), 2.7 Ba–Ir (3.14 Å) and 2.7 Ba–Pt (3.19 Å) bonds per nm², for the two new faces together.", "The slab's two sides differ, so its energy and stress are their means, and any pair of numbers is in the order of the terminations.", "The slab is bare and stoichiometric. A learned potential (PET-OMat) chose its cut and starting positions, from which r²SCAN relaxed it, with its middle held. A reconstruction may have been missed, and no other thickness was tried.", "The values leave out spin–orbit coupling."], "values": {"mean_surface_energy_J_per_m2": 0.67, "work_function_eV": [2.16, 2.1], "mean_tensile_surface_stress_averaged_over_directions_N_per_m": 1.0, "outer_atoms_move_out_from_slab_middle_A": [{"Ba": -0.12}, {"Ba": -0.12}]}, "structure": {"cell": {"a": 8.089, "b": 4.524, "c": 11.644}, "sites": [["Ba", "2a", 0, 0, 0], ["Ba", "2b", 0.5, 0, 0.1018], ["Ir", "2a", 0, 0, 0.2694], ["Pt", "2b", 0.5, 0, 0.8281], ["In", "4c", 0.1901, 0, 0.7177], ["In", "4c", 0.3031, 0, 0.3839]], "relaxed_in": "r²SCAN", "starting_structure": "a calculated one from the Open Quantum Materials Database", "slab": {"atoms": 24, "thickness_A": 17.5, "surface_cell": {"a": 4.52, "b": 8.09, "gamma": 90.0}}}, "ground_state": {"method": "r²SCAN", "program": "dft", "energy_above_hull_meV_per_atom": 0, "magnetic_order": "none"}, "notes_on_the_results": {"notes": ["Another cut of this face gives 0.7 J/m², as the mean of its two sides."]}, "run_times": {"this_property": ["The learned potential PET-OMat, first guess at the structure, which DFT may not use (8 atoms): 10 s on 4 vCPUs (AMD EPYC).", "The learned potential PET-OMat, screening and relaxations of candidate slabs, 3 runs (at most 112 atoms): from 22 s (1 face) to 2.2 min (13 faces) on 16 vCPUs, summing to 3.1 min.", "r²SCAN relaxation in a fixed cell, 5 runs (cell with vacuum): from 52 s (24 atoms, 40 k-points, 7 steps) to 2.9 min (40 atoms, 20 k-points, 7 steps) on 16 vCPUs (Intel Xeon), summing to 10 min.", "r²SCAN single point, 10 runs: from 15 s (8 atoms, 1,008 k-points) to 3.6 min (48 atoms, 42 k-points, cell with vacuum) on 16 vCPUs, summing to 15 min.", "Together these used 7.7 vCPU-hours.", "These runs were for 5 cuts of its faces together."]}}